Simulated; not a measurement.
{"formula": "Sr5Zn", "space_group": "C2/m", "property": "relaxed structure and formation energy", "method": {"name": "r²SCAN", "program": "dft", "known_error": "On alloys and other crystals with few anions or none in our tests, it missed measured formation enthalpies by 0.05 eV per atom and volumes by 1.5% on average. Its competing phases and elements may have used any of our builds. Put on one zero, their energies agreed within 0.13 meV per atom in nine of ten, but about one magnetic run in fifty ended in another state."}, "notes": ["A learned potential took the relaxation's first steps, and DFT finished it. No distortion of lower symmetry was looked for, except any that an order of spins or orbitals brings, so the crystal may be unstable against one.", "The hull is built from a list of measured and predicted phases of these elements, in the same method. Most of those were relaxed by a learned potential and then loosely by DFT, which in a few left the potential's cell as it was.", "The states at the Fermi level are averaged over about 0.1 eV.", "A label such as Sr1 counts that element's sites, in the structure's order.", "The formation energy is relative to fcc Sr (ferromagnetic in r²SCAN, unlike the real metal; the moments lower that metal by about 8 meV per Sr atom) and hcp Zn.", "r²SCAN can give a metal moments that are too large, or that the real one lacks, and can choose the wrong order."], "caution": "Some of these results are doubtful; see the notes after them.", "structure": {"cell": {"a": 14.434, "b": 4.135, "c": 10.365, "beta": 113.29}, "sites": [["Sr", "2a", 0, 0, 0], ["Sr", "4i", 0.3309, 0, 0.2194], ["Sr", "4i", 0.3757, 0, 0.6232], ["Zn", "2c", 0, 0, 0.5]], "relaxed_in": "r²SCAN", "before_relaxation": {"source": "a calculated one from the Alexandria database", "space_group": "C2/m", "cell": {"a": 14.243, "b": 4.204, "c": 10.054, "beta": 112.19}, "sites": [["Sr", "2a", 0, 0, 0], ["Sr", "4i", 0.3291, 0, 0.214], ["Sr", "4i", 0.3737, 0, 0.6259], ["Zn", "2c", 0, 0, 0.5]]}}, "values": {"formation_energy_eV_per_atom": -0.029, "energy_above_hull_meV_per_atom": 37, "cohesive_energy_eV_per_atom": 1.77, "band_gap_eV": 0.0, "states_at_fermi_level_per_eV_per_atom": 0.88, "unenhanced_sommerfeld_coefficient_mJ_per_K2_per_mol_of_atoms": 2.08, "density_g_per_cm3": 2.94, "volume_Å3_per_atom": 47.35, "magnetic_order": "ferromagnetic", "kind_of_order_is_decided_in_this_method": true, "net_moment_μB_per_formula_unit": 0.06, "dimensions_of_bonding": 3, "is_polar": false, "nearest_neighbours_Å": {"Sr–Zn": 3.31, "Sr–Sr": 3.89}, "neighbours": {"Sr1": "12 Sr at 4.13 to 4.45 Å [cuboctahedron]", "Sr2": "2 Zn at 3.62 Å and 11 Sr at 3.89 to 4.69 Å", "Sr3": "2 Zn at 3.31 Å (77° apart) and 10 Sr at 3.89 to 4.44 Å", "Zn": "8 Sr (4 at 3.31 and 4 at 3.62 Å)"}, "lowest_mixture_of_other_formulas": [{"formula": "Sr", "share_of_atoms": 0.667}, {"formula": "SrZn", "space_group": "Pnma", "share_of_atoms": 0.333, "formation_energy_eV_per_atom": -0.201, "structure_is_from": "the Materials Project"}], "energy_above_that_mixture_meV_per_atom": 37}, "notes_on_the_results": {"notes": ["Another structure of this formula, one from Alexandria in space group P4/mmm, lies 14 meV per atom below the crystal. That structure has a formation energy of −0.043 eV per atom and 46.4 Å³ per atom, and is listed with 6 atoms in its primitive cell. On its own mesh of k-points, that structure's gap is zero in r²SCAN.", "A distortion to a lower symmetry shifts atoms by up to 0.03 Å, which is averaged out in the structure that is given."]}, "run_times": {"relaxation_and_ground_state": ["The learned potential PET-MAD, first guess at the structure, which DFT may not use (6 atoms): 17 s on 4 vCPUs (Intel Xeon).", "r²SCAN single point, 8 runs (6 atoms): from 5 s (120 k-points, light settings) to 43 s (120 k-points, spin-polarised, light settings) on 4 vCPUs, summing to 2.9 min.", "r²SCAN single point, 3 runs (12 atoms, spin-polarised, light settings): from 17 s (60 k-points) to 50 s (72 k-points) on 16 vCPUs (Intel Xeon), summing to 99 s.", "r²SCAN relaxation, 5 runs (6 atoms): from 15 s (288 k-points, 4 steps) to 5.5 min (288 k-points, spin-polarised, 7 steps) on 16 vCPUs (Intel Xeon), summing to 8.2 min.", "r²SCAN single point with band energies (6 atoms, 288 k-points, bands at 232 k-points, spin-polarised): 2.0 min on 16 vCPUs (Intel Xeon).", "Together these used 3.4 vCPU-hours."]}}